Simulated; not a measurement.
{"title": "H₂O replacing NH₂ on (*N)₃Si(NH₂), on β-Si₃N₄(10-10) with 4.5 NH₂ and 4.5 NH per nm²", "sort": "exchange of an end group", "process": "chemical etching, by neutral molecules or atoms in a vacuum, with no ions, light or solvent", "equation": "(*N)₃Si(NH₂) + H₂O(g) → (*N)₃Si(OH) + NH₃(g)", "notation": "A star marks an atom that is bound to the rest of the solid, a dot a dangling bond, and (g) one molecule or atom in the gas.", "surface": "β-Si₃N₄(10-10) with 4.5 NH₂ and 4.5 NH per nm².", "molecules": ["H₂O, water"], "series": [{"series": "A molecule breaks one of a surface atom's bonds (the proton's relay: none; the surface: β-Si₃N₄(10-10) with 4.5 NH₂ and 4.5 NH per nm²; the site: 1; the bond: to NH₂; the atom's end groups: (NH₂); the atom's bonds to the solid: 3)", "what_changes": "the etchant", "here": "H₂O"}, {"series": "A molecule breaks one of a surface atom's bonds (the etchant: H₂O; the proton's relay: none; the atom's end groups: (NH₂); the atom's bonds to the solid: 3; the kind of bond: an end group's)", "what_changes": "the surface and its site", "here": "β-Si₃N₄(10-10) with 4.5 NH₂ and 4.5 NH per nm²; site 1; (*N)₃Si(NH₂); bond to NH₂"}], "method": {"slab": "The slab was cut from the bulk crystal, with six planes of Si. Its lowest layers are held at the bulk's places, and their cut bonds are capped with H. Its top was annealed with the learned potential PET-MAD-S 1.6, and r²SCAN+rVV10 then chose among several forms. For this record DFT relaxed all but the 48 held atoms of the slab's 120 (Si₃₆N₅₄H₃₀), in a periodic cell of 11.56 by 11.56 Å at 98° (1.32 nm²) that is 25 Å high. The cell's sides and the held atoms' places were set beforehand, with our DFT code, another plane-wave PAW code.", "dft": "Plane-wave PAW DFT in VASP 6.6.1, with a cutoff of 500 eV, the Γ point alone, Gaussian smearing of 0.01 eV and a dipole correction. Each gas is one molecule in a box, at the same cutoff. The PAW datasets are VASP's H_GW, N_GW_new, O_GW_new and Si, whose projectors are applied in real space on slabs. Structures were converged on r²SCAN+rVV10's own forces, to 0.03 eV/Å unless a doubt says otherwise, by our optimiser, in which a learned potential only chooses the next point. Each energy is then a single point from a fresh start, with its total moment held at a whole number. Where a closed shell on a slab had orbitals that polarise easily, or a narrow gap, a start with opposed moments was tried too, and a triplet if that won, if the gap was narrow or, in r²SCAN+rVV10, if one atom had filled and empty levels close together. A molecule with a small gap was tried at other total moments. Other methods began from r²SCAN+rVV10's moments, and on a slab kept an open shell's total. The lowest state is given, and that search can miss a lower one. The values in HSE06-D3(BJ), rev-vdW-DF2 and RPBE are such single points on r²SCAN+rVV10's structures, and not those methods' own minima or saddles. RPBE has no dispersion term, so can put a state that dispersion binds, as it does a large adsorbed molecule, far too high. Short launches in RPBE start each run, seed its spins, and print the charges of r²SCAN+rVV10's orbitals, which they then hold still. Their energies and forces, of which VASP can warn, aren't used. HSE06's exact exchange is on VASP's coarser grid (PRECFOCK = Fast), which by an estimate puts about 1% of such cases off by 0.02 to 0.05 eV, or over 10% of a small value.", "search": "Paths were searched with the potential PET-MAD (PET-MAD-S 1.6, learned from r²SCAN without spin), with D3(BJ) added. From 1 choice of reacting atoms it relaxed 163 poses with the bonds half made, tried to climb from 13 of them to saddles, and drove the bonds from 16 other starts, and found 15 paths, repeats included. 5 of the lowest paths were then tried in DFT. The record gives one that runs downhill from the gas if there is one, and otherwise the lowest, preferring those without side reactions. Each saddle has a negative curvature in DFT, and was followed down on both sides. A lower path, or another reaction altogether, may exist. Any barrier between the gas and the path's start wasn't searched for in DFT. Beside those counts, a second search from 25 new starts, with another learned potential, offered DFT two further paths. The lowest product was also sought by a second search, from new starts.", "clusters": "A value “on a cluster” is the slab's in HSE06-D3(BJ), plus the named method's less HSE06-D3(BJ)'s on H10N4OSi, which is cut from each structure around the reacting atoms, with H on its 6 cut bonds. A gas is its own cluster. Those runs are PySCF's, all-electron and scalar-relativistic (X2C), with density fitting and no counterpoise correction. The functionals are in x2c-TZVPPall with added diffuse functions, and the VV10 and rVV10 terms are evaluated on densities that were converged without them. CCSD(T) is on restricted Hartree–Fock orbitals in x2c-TZVPPall, with a frozen core, and without the empty natural orbitals that MP2 and HSE06 hardly fill. MP2 adds those orbitals and the step to x2c-QZVPPall with diffuse functions, without extrapolating. Whatever the cluster leaves out, such as most of a molecule's binding by dispersion, stays the hybrid's. As a test of the cut, the change from r²SCAN+rVV10 to HSE06-D3(BJ) in the barrier differs by 0.00 eV between cluster and slab, or 0% of that value. In six steps of deposition, ωB97M-V's values on a cluster lay a mean 0.07 eV (6%) from its values on the whole slab in our DFT code, mostly binding more, and 0.19 eV (25%) for one adsorption.", "zero_point_terms": "They are harmonic, from the vibrations of 10 atoms at and around the reacting bonds, with all the others held. DFT's are from central differences of 0.03 Å, which soften the turning of an X–H, so that a free H₂'s or HF's reads up to about 200i cm⁻¹. "}, "known_errors": ["Where 17 saddles from the same search were set against experiments, mostly for small molecules on silicon and metals, r²SCAN+rVV10's energy from the gas was off by 0.38 eV on average (70% of their mean size), and too low in 16. Against seven measured activation energies of eliminations from silanes, halodisilanes and germanes in the gas, r²SCAN+rVV10 with zero-point terms was off by 0.18 eV on average (8%), and missed our mark on the changes between like reactions (0.28 eV off, or about 100% of their mean size). On those molecules ωB97M-V (7%) and CCSD(T) (5%) met our marks. The highest step of one atom's removal didn't predict the measured activation energies of eight whole etches of Si and SiO₂, and missed our mark. Three of those, all by halogens or their atoms, had a stage for which no path to a stable product was found, and the other five were off by 0.8 eV on average (about 80%). These checks, and any counts of repeated searches, are from calculations in our DFT code, another code. The quickest 26 of 28 steps that were searched afresh in both codes had the same sort of outcome, though in one a search found only a part of the path. Their r²SCAN+rVV10 barriers and other energies differed by a mean 0.018 eV (under 2%), and by at most 0.05 eV but for two reaction energies (0.13 and 0.28 eV), whose searches probably found different products. The other 2 weren't compared.", "In a random 44 steps with a whole barrier, a harder search from another seed moved that by a mean 0.04 eV (3%), and lowered no highest saddle by over 0.05 eV, but in two it found only a barrier 0.3 or 0.5 eV (5 or 48%) higher. Of eight with a partial or stray path, it lowered one by 1.05 eV (75% of those barriers' mean). Of 11 with no barrier, it gave a saddle in one. ", "Energies are electronic ones, extrapolated to no smearing, with no zero-point, thermal or entropy terms and no spin–orbit coupling. They hold for this slab and coverage, and the slab's size wasn't varied for this case."], "reacting_bonds": {"mechanism_searched": "The reacting Si atom gains OH, and the N atom from which it parts gains H.", "site_and_mechanism": "directly", "bonds_to_form": ["Si79–O121", "N103–H122"], "bonds_to_break": ["O121–H122", "Si79–N103"]}, "outcome": "Two saddles were found on the path.", "values": [{"quantity": "barrier", "definition": "The energy of saddle 1 less that of the adsorbed complex. It's the path's largest rise from a minimum to a later saddle. The path itself starts 0.07 eV above the latter, and no barrier between those two was calculated.", "eV": {"r²SCAN+rVV10": 1.25, "CCSD(T) on a cluster": 1.4, "HSE06-D3(BJ)": 1.32, "rev-vdW-DF2": 1.18, "RPBE": 1.44, "ωB97M-V on a cluster": 1.32}, "agreement": "The slab's 3 methods with dispersion span 0.14 eV, or 11% of r²SCAN+rVV10's value.", "zero_point_term_to_add_eV": {"r²SCAN+rVV10": -0.01}}, {"quantity": "saddle's energy from the gas", "definition": "The energy of saddle 1 less that of the reactants apart. It's negative where the saddle lies below the gas's level.", "eV": {"r²SCAN+rVV10": 0.66, "CCSD(T) on a cluster": 0.86, "HSE06-D3(BJ)": 0.74, "rev-vdW-DF2": 0.62, "RPBE": 1.25, "ωB97M-V on a cluster": 0.76}, "agreement": "The slab's 3 methods with dispersion agree on the sign, and span 0.12 eV, or 18% of r²SCAN+rVV10's value. RPBE, without dispersion, has the same sign as r²SCAN+rVV10.", "zero_point_term_to_add_eV": {"r²SCAN+rVV10": 0.08}}, {"quantity": "reverse barrier", "definition": "The energy of saddle 1 less that of the path's end. It's the largest such rise on the way back from the path's end.", "eV": {"r²SCAN+rVV10": 1.75, "CCSD(T) on a cluster": 1.88, "HSE06-D3(BJ)": 1.75, "rev-vdW-DF2": 1.62, "RPBE": 1.94, "ωB97M-V on a cluster": 1.79}, "agreement": "The slab's 3 methods with dispersion span 0.13 eV, or 7% of r²SCAN+rVV10's value.", "zero_point_term_to_add_eV": {"r²SCAN+rVV10": -0.01}}, {"quantity": "adsorption energy", "definition": "The energy of the adsorbed complex less that of the reactants apart. It's negative where the gas binds, before it reacts. Only places near the reacting sites were searched.", "eV": {"r²SCAN+rVV10": -0.59, "CCSD(T) on a cluster": -0.55, "HSE06-D3(BJ)": -0.58, "rev-vdW-DF2": -0.56, "RPBE": -0.19, "ωB97M-V on a cluster": -0.57}, "agreement": "The slab's 3 methods with dispersion agree on the sign, and span 0.03 eV, or 5% of r²SCAN+rVV10's value. RPBE, without dispersion, has the same sign as r²SCAN+rVV10.", "zero_point_term_to_add_eV": {"r²SCAN+rVV10": 0.09}}, {"quantity": "reaction energy", "definition": "The energy of the products apart less that of the reactants apart. It's negative where the step releases energy. The surface after was relaxed from this path's end, and may not be in its lowest form.", "eV": {"r²SCAN+rVV10": -0.66, "CCSD(T) on a cluster": -0.62, "HSE06-D3(BJ)": -0.59, "rev-vdW-DF2": -0.61, "RPBE": -0.65, "ωB97M-V on a cluster": -0.62}, "agreement": "The slab's 3 methods with dispersion agree on the sign, and span 0.07 eV, or 11% of r²SCAN+rVV10's value. RPBE, without dispersion, has the same sign as r²SCAN+rVV10.", "zero_point_term_to_add_eV": {"r²SCAN+rVV10": 0.03}}, {"quantity": "reaction energy to the lowest product found", "definition": "The same equation's energy, to the lowest product of a separate search over sites and conformers, which a learned potential proposed and DFT relaxed. No path to that product was calculated. This case's series take this value. Its route or site: directly. In it Si79 is bonded to O121, N67, N69 and N65; O121 is bonded to H123 and Si79.", "eV": {"r²SCAN+rVV10": -0.79, "HSE06-D3(BJ)": -0.71, "rev-vdW-DF2": -0.74, "RPBE": -0.8}, "agreement": "The slab's 3 methods with dispersion agree on the sign, and span 0.08 eV, or 10% of r²SCAN+rVV10's value. RPBE, without dispersion, has the same sign as r²SCAN+rVV10."}, {"quantity": "reaction energy before anything leaves", "definition": "The energy of the path's end less that of the reactants apart.", "eV": {"r²SCAN+rVV10": -1.08, "CCSD(T) on a cluster": -1.02, "HSE06-D3(BJ)": -1.01, "rev-vdW-DF2": -1.01, "RPBE": -0.69, "ωB97M-V on a cluster": -1.03}, "agreement": "The slab's 3 methods with dispersion agree on the sign, and span 0.07 eV, or 6% of r²SCAN+rVV10's value. RPBE, without dispersion, has the same sign as r²SCAN+rVV10.", "zero_point_term_to_add_eV": {"r²SCAN+rVV10": 0.09}}, {"quantity": "desorption energy of what leaves", "definition": "The energy of the products apart less that of the path's end. It includes the surface's relaxation afterwards, and no barrier to it was searched for.", "eV": {"r²SCAN+rVV10": 0.42, "CCSD(T) on a cluster": 0.4, "HSE06-D3(BJ)": 0.42, "rev-vdW-DF2": 0.4, "RPBE": 0.04, "ωB97M-V on a cluster": 0.41}, "agreement": "The slab's 3 methods with dispersion agree on the sign, and span 0.02 eV, or 5% of r²SCAN+rVV10's value. RPBE, without dispersion, has the same sign as r²SCAN+rVV10.", "zero_point_term_to_add_eV": {"r²SCAN+rVV10": -0.07}}], "rate_constants": {"about": "log₁₀ of rates in s⁻¹ over one saddle at one site, by harmonic transition-state theory. Each takes its method's energies, and r²SCAN+rVV10's quantum vibrations of the atoms that the zero-point terms cover, with those under 50 cm⁻¹ raised to that. The spread is that of the methods with dispersion. It isn't the whole error, since tunnelling, other paths, anharmonic motion and the other atoms' entropy are left out. None is given where a barrier is too low for the theory, or from a molecule that the method binds by under 3kT. They haven't been checked against measurements, and aren't rates of growth or etching.", "tables": [{"of": "From the gas over saddle 1. It's for a free site and an ideal gas at 1 Torr, and holds while adsorbed molecules mostly desorb again. None is given where they would mostly fill the site.", "rates": [{"celsius": 25, "log10_per_second": {"r²SCAN+rVV10": -10.3, "CCSD(T) on a cluster": -13.6, "HSE06-D3(BJ)": -11.6, "rev-vdW-DF2": -9.5, "RPBE": -20.2, "ωB97M-V on a cluster": -11.9}, "spread_in_decades": 4.1}, {"celsius": 250, "log10_per_second": {"r²SCAN+rVV10": -5.1, "CCSD(T) on a cluster": -7.0, "HSE06-D3(BJ)": -5.9, "rev-vdW-DF2": -4.7, "RPBE": -10.8, "ωB97M-V on a cluster": -6.0}, "spread_in_decades": 2.3}, {"celsius": 600, "log10_per_second": {"r²SCAN+rVV10": -2.3, "CCSD(T) on a cluster": -3.4, "HSE06-D3(BJ)": -2.8, "rev-vdW-DF2": -2.0, "RPBE": -5.7, "ωB97M-V on a cluster": -2.8}, "spread_in_decades": 1.4}]}, {"of": "From the adsorbed complex over saddle 1. The molecule can desorb instead, so this doesn't rank gases by how readily they react.", "rates": [{"celsius": 25, "log10_per_second": {"r²SCAN+rVV10": -9.1, "CCSD(T) on a cluster": -11.6, "HSE06-D3(BJ)": -10.2, "rev-vdW-DF2": -7.8, "RPBE": -12.3, "ωB97M-V on a cluster": -10.3}, "spread_in_decades": 3.8}, {"celsius": 250, "log10_per_second": {"r²SCAN+rVV10": -0.2, "CCSD(T) on a cluster": -1.6, "HSE06-D3(BJ)": -0.8, "rev-vdW-DF2": 0.6, "RPBE": null, "ωB97M-V on a cluster": -0.8}, "spread_in_decades": 2.2}, {"celsius": 600, "log10_per_second": {"r²SCAN+rVV10": 4.5, "CCSD(T) on a cluster": 3.7, "HSE06-D3(BJ)": 4.2, "rev-vdW-DF2": 5.0, "RPBE": null, "ωB97M-V on a cluster": 4.1}, "spread_in_decades": 1.3}]}, {"of": "Backwards from the path's end over saddle 1. The molecule can desorb instead, so this doesn't rank gases by how readily they react.", "rates": [{"celsius": 25, "log10_per_second": {"r²SCAN+rVV10": -17.8, "CCSD(T) on a cluster": -20.0, "HSE06-D3(BJ)": -17.9, "rev-vdW-DF2": -15.7, "RPBE": null, "ωB97M-V on a cluster": -18.5}, "spread_in_decades": 4.3}, {"celsius": 250, "log10_per_second": {"r²SCAN+rVV10": -5.3, "CCSD(T) on a cluster": -6.6, "HSE06-D3(BJ)": -5.4, "rev-vdW-DF2": -4.1, "RPBE": null, "ωB97M-V on a cluster": -5.7}, "spread_in_decades": 2.5}, {"celsius": 600, "log10_per_second": {"r²SCAN+rVV10": 1.3, "CCSD(T) on a cluster": 0.5, "HSE06-D3(BJ)": 1.3, "rev-vdW-DF2": 2.0, "RPBE": null, "ωB97M-V on a cluster": 1.0}, "spread_in_decades": 1.5}]}]}, "notes": ["Where two minima follow each other on the path, the saddle between them wasn't located. They can differ in conformation or in bonding."], "states": {"about": "All of these are r²SCAN+rVV10's, unless a key names another method. An atom's number is its place in the cell, and a bonded neighbour is any atom within about 1.3 times the sum of the covalent radii, which at a saddle can be a mere contact. Energies count from the surface before the step, with any arriving gas far away. An imaginary wavenumber is from DFT's curvature along a direction that the optimiser's model gave, so its size is roughly a lower limit. Stiff vibrations are the harmonic ones above 1300 cm⁻¹, of the atoms around the reacting bonds alone. A slab's gap and edges are those of the whole thin slab at its k-points, surface states and underside included, so they aren't the material's own. Where a molecule has no bound empty level, its LUMO is a state of its box. The dipole is the whole cell's, and is positive where its positive end is on top. Bader's charges are from VASP's smooth valence density, in basins that critic2 found, and in tests lay up to 0.23 e from those of our DFT code (about 6% of Si's, and 10% of H's). ", "in_order": [{"state": "the surface before the step", "is": "a minimum", "lengths_Å": {"Si79–N103": 1.73}, "stiff_vibrations_per_cm": [1589, 3428, 3531], "bonded_neighbours_Å": {"Si79": "N103 1.73, N67 1.73, N65 1.73, N69 1.74", "N103": "H115 1.01, H113 1.02, Si79 1.73"}, "bader_charges_e": {"Si79": 3.09, "N103": -1.66}, "gap_eV": {"r²SCAN+rVV10": 4.13, "HSE06-D3(BJ)": 4.67}, "band_edges_from_the_vacuum_eV": {"r²SCAN+rVV10": {"highest_filled": -4.84, "lowest_empty": -0.72}, "HSE06-D3(BJ)": {"highest_filled": -5.52, "lowest_empty": -0.85}}, "dipole_e_Å": 0.64}, {"state": "the arriving gas", "is": "a molecule of H₂O", "lengths_Å": {"O121–H122": 0.96}, "stiff_vibrations_per_cm": [1629, 3778, 3882], "bonded_neighbours_Å": {"O121": "H122 0.96, H123 0.96", "H122": "O121 0.96"}, "bader_charges_e": {"O121": -1.25, "H122": 0.62}, "homo_lumo_gap_eV": {"r²SCAN+rVV10": 7.19, "HSE06-D3(BJ)": 7.95}}, {"state": "the adsorbed complex", "is": "a minimum off the path, the lowest that was found with the gas whole, which may lie at another site", "energy_eV": -0.59, "lengths_Å": {"O121–H122": 0.97, "H123–N77": 1.91, "O121–H100": 2.12}, "stiff_vibrations_per_cm": [1586, 1671, 3332, 3422, 3526, 3701], "bonded_neighbours_Å": {"N77": "H101 1.02, Si59 1.73, Si53 1.74", "H100": "N76 1.02", "O121": "H122 0.97, H123 0.98", "H122": "O121 0.97", "H123": "O121 0.98"}, "bader_charges_e": {"N77": -2.0, "H100": 0.49, "O121": -1.33, "H122": 0.65, "H123": 0.64, "sum over the atoms from the gas": -0.05}, "gap_eV": {"r²SCAN+rVV10": 4.3, "HSE06-D3(BJ)": 4.89}, "dipole_e_Å": 0.41}, {"state": "the path's start", "is": "a minimum", "energy_eV": -0.52, "lengths_Å": {"Si79–O121": 3.45, "N103–H122": 1.76, "O121–H122": 1.01, "Si79–N103": 1.74}}, {"state": "saddle 1", "is": "a saddle", "energy_eV": 0.66, "lengths_Å": {"Si79–O121": 2.33, "N103–H122": 1.07, "O121–H122": 1.58, "Si79–N103": 1.85}, "angles_deg": {"H122–O121–Si79": 65, "N103–Si79–O121": 70, "O121–H122–N103": 130, "Si79–N103–H122": 95}, "imaginary_wavenumber_per_cm": 270, "stiff_vibrations_per_cm": [1412, 1682, 2670, 3297, 3425, 3790], "bonded_neighbours_Å": {"Si79": "N69 1.72, N67 1.73, N65 1.80, N103 1.85", "N103": "H115 1.02, H113 1.03, H122 1.07, Si79 1.85", "O121": "H123 0.96", "H122": "N103 1.07"}, "bader_charges_e": {"Si79": 3.07, "N103": -1.62, "O121": -1.37, "H122": 0.56}, "gap_eV": {"r²SCAN+rVV10": 4.0, "HSE06-D3(BJ)": 4.58}, "dipole_e_Å": 0.71}, {"state": "intermediate 1", "is": "a minimum", "energy_eV": 0.16, "lengths_Å": {"Si79–O121": 1.77, "N103–H122": 1.01, "O121–H122": 2.22, "Si79–N103": 1.93}}, {"state": "intermediate 2", "is": "a minimum", "energy_eV": 0.15, "lengths_Å": {"Si79–O121": 1.77, "N103–H122": 1.01, "O121–H122": 2.2, "Si79–N103": 1.93}}, {"state": "saddle 2", "is": "a saddle", "energy_eV": 0.38, "lengths_Å": {"Si79–O121": 1.73, "N103–H122": 1.01, "O121–H122": 2.45, "Si79–N103": 2.39}, "angles_deg": {"H122–O121–Si79": 90, "N103–Si79–O121": 71, "O121–H122–N103": 78, "Si79–N103–H122": 117}, "stiff_vibrations_per_cm": [1604, 1662, 3299, 3502, 3580, 3717], "bonded_neighbours_Å": {"Si79": "O121 1.73, N69 1.76, N67 1.76, N65 1.80", "N103": "H122 1.01, H113 1.01, H115 1.03", "O121": "H123 0.97, Si79 1.73", "H122": "N103 1.01"}, "bader_charges_e": {"Si79": 3.09, "N103": -1.29, "O121": -1.44, "H122": 0.42}, "gap_eV": {"r²SCAN+rVV10": 3.99, "HSE06-D3(BJ)": 4.58}, "dipole_e_Å": 0.71}, {"state": "the path's end", "is": "a minimum", "energy_eV": -1.08, "lengths_Å": {"Si79–O121": 1.65, "N103–H122": 1.01, "O121–H122": 3.87, "Si79–N103": 4.01}, "stiff_vibrations_per_cm": [1644, 1672, 3215, 3401, 3504, 3553], "bonded_neighbours_Å": {"Si79": "O121 1.65, N69 1.72, N67 1.73, N65 1.74", "N103": "H122 1.01, H113 1.02, H115 1.02", "O121": "H123 0.99, Si79 1.65", "H122": "N103 1.01"}, "bader_charges_e": {"Si79": 3.12, "N103": -1.3, "O121": -1.52, "H122": 0.4}, "gap_eV": {"r²SCAN+rVV10": 4.11, "HSE06-D3(BJ)": 4.69}, "dipole_e_Å": 0.6}, {"state": "the surface after the step", "is": "a minimum", "lengths_Å": {"Si79–O121": 1.64}, "stiff_vibrations_per_cm": [3290], "bonded_neighbours_Å": {"Si79": "O121 1.64, N69 1.72, N65 1.73, N67 1.74", "O121": "H123 0.99, Si79 1.64"}, "bader_charges_e": {"Si79": 3.12, "O121": -1.51}, "gap_eV": {"r²SCAN+rVV10": 4.08, "HSE06-D3(BJ)": 4.66}, "band_edges_from_the_vacuum_eV": {"r²SCAN+rVV10": {"highest_filled": -4.9, "lowest_empty": -0.82}, "HSE06-D3(BJ)": {"highest_filled": -5.54, "lowest_empty": -0.88}}, "dipole_e_Å": 0.6}, {"state": "the leaving gas", "is": "a molecule of NH₃", "lengths_Å": {"N103–H122": 1.01}, "stiff_vibrations_per_cm": [1662, 1662, 3443, 3565, 3565], "bonded_neighbours_Å": {"N103": "H122 1.01, H113 1.01, H115 1.01", "H122": "N103 1.01"}, "bader_charges_e": {"N103": -1.2, "H122": 0.39}, "homo_lumo_gap_eV": {"r²SCAN+rVV10": 6.21, "HSE06-D3(BJ)": 6.76}}]}, "structures": {"about": "Positions in Å of the reacting groups and the atoms that hold them, with the vacuum along +z. The minima and saddles are r²SCAN+rVV10's. The slab is periodic in its plane, so two bonded atoms may be printed a cell apart.", "the path's start": "N65 0.26 8.03 12.16; N67 2.95 8.86 12.35; N69 0.76 10.77 12.36; Si79 1.33 9.22 12.85; N103 1.34 9.21 14.58; H113 1.72 8.33 14.95; H115 0.42 9.42 14.96; O121 3.08 11.32 14.94; H122 2.45 10.54 14.90; H123 3.46 11.30 15.83", "saddle 1": "N65 0.27 8.04 12.18; N67 2.94 8.81 12.32; N69 0.69 10.73 12.25; Si79 1.37 9.28 12.88; N103 1.05 8.83 14.64; H113 1.43 7.90 14.85; H115 0.07 8.99 14.87; O121 2.45 10.76 14.31; H122 1.67 9.59 15.04; H123 3.40 10.72 14.19", "saddle 2": "N65 0.28 8.05 12.16; N67 2.92 8.80 12.30; N69 0.72 10.72 12.30; Si79 1.36 9.23 12.98; N103 0.28 8.10 14.79; H113 -0.07 7.18 14.57; H115 -0.49 8.77 14.87; O121 1.95 9.86 14.47; H122 0.77 8.09 15.68; H123 2.72 10.40 14.26", "the path's end": "N65 0.25 8.01 12.16; N67 2.95 8.82 12.31; N69 0.76 10.74 12.34; Si79 1.34 9.20 12.81; N103 0.40 6.24 15.35; H113 -0.11 5.84 14.57; H115 0.29 7.25 15.27; O121 1.34 9.10 14.45; H122 -0.07 5.95 16.20; H123 2.10 8.53 14.73"}, "run_times": ["search for the step's paths with the learned potential PET-MAD and D3(BJ) (123 atoms): 4,806 s on 16 vCPUs (AMD EPYC).", "starts for a second search with the learned potential PET-MAD and D3(BJ) (123 atoms): 521 s on 8 vCPUs (AMD EPYC).", "searches for saddles and their ends with a learned potential, and not DFT (123 atoms): 75 s on one shared H100.", "single points on a second search's paths with the learned potential PET-MAD and D3(BJ) (123 atoms): 294 s on 4 vCPUs (AMD EPYC).", "search for the lowest product with the learned potential PET-MAD and D3(BJ) (123 atoms): 343 s on 16 vCPUs (Intel Xeon).", "first guesses at the step's saddles with the learned potential PET-MAD and D3(BJ) (123 atoms): 326 s on 16 vCPUs (Intel Xeon).", "relaxations with a learned potential, and not DFT (119 atoms): 32 s on one shared H100.", "checks of the proposed structures with the learned potential PET-MAD and D3(BJ) (123 atoms): 57 s on 8 vCPUs (AMD EPYC).", "single points of a molecule or a capped cluster in HSE06-D3(BJ), ωB97M-V, r²SCAN+rVV10, in a triple-zeta basis, in PySCF, 8 runs (3 to 16 atoms): 12 to 112 s each on 8 vCPUs (AMD EPYC, Intel Xeon).", "CCSD(T) of a molecule or a capped cluster in a triple-zeta basis, with MP2 in a quadruple-zeta one, in PySCF, 8 runs (3 to 16 atoms): 6 to 195 s each on 8 vCPUs (AMD EPYC, Intel Xeon)."]}